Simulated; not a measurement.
{"formula": "KBi4F13", "space_group": "I-4", "property": "point defect", "of": {"defect": "Bi vacancy"}, "method": {"name": "r²SCAN supercell at one k-point, searched from several starting structures in PBEsol, corrected for its size, and set against HSE06's band edges", "program": "VASP 6.6.1, with our DFT code for the band edges and the permittivity, and pydefect 0.10.1 for the correction"}, "notes": ["Charges from +1 to −3 were calculated, in a supercell of 72 atoms whose images lie 11.1 Å apart. There, at one mean-value k-point, away from Γ, VASP relaxed 53 defect structures with PBEsol, and then, with r²SCAN, the best at each charge that the defect held. A relaxation stops, often at its first step in the second functional, once it is predicted to gain under 4 meV more in the first or 8 meV in the second, and that gain is counted. One that runs out of steps may have up to 50 meV left. The size correction (after Kumagai and Oba) uses a static permittivity of 19 to 31 by axis.", "The band edges are HSE06's, by our DFT code, 6.6 eV apart. Aligned by the mean electrostatic potential, HSE06's valence-band top lies 0.66 eV below r²SCAN's, and its conduction-band bottom 0.25 eV above r²SCAN's, whose gap is 5.69 eV with the supercell's settings. These values leave out spin–orbit coupling, which narrows the ground state's gap by 0.80 eV. Unless it is said below, a deep level stays put while those edges move, so its depth changes by that edge's shift.", "The remaining notes are on the crystal's structure and ground state.", "Without spin–orbit coupling, the gap in r²SCAN of a compound of Pb, Bi or Po can be far wider than the real one, as it is in PbTe and Bi₂Te₃.", "With spin–orbit coupling a gap in r²SCAN is usually too narrow, so it needn't be nearer the real one than the gap without."], "caution": "Some of these results are doubtful; see the notes after them.", "values": {"stable_charges": null, "transition_levels": null, "formation_energy_with_fermi_level_at_valence_band_top_eV": null, "formation_energy_with_fermi_level_in_mid_gap_eV": null}, "structure": {"cell": {"a": 9.131, "c": 6.227}, "sites": [["K", "2a", 0, 0, 0], ["Bi", "8g", 0.0552, 0.2998, 0.5072], ["F", "2c", 0, 0.5, 0.25], ["F", "8g", 0.0636, 0.3579, 0.893], ["F", "8g", 0.0879, 0.8561, 0.6723], ["F", "8g", 0.118, 0.7664, 0.2759]], "relaxed_in": "r²SCAN", "starting_structure": "a guess, made by putting other elements into another crystal's structure, and relaxing or resizing it with learned potentials"}, "ground_state": {"method": "r²SCAN", "program": "our DFT code", "energy_above_hull_meV_per_atom": 0, "magnetic_order": "none"}, "notes_on_the_results": {"notes": ["The defect's levels aren't settled, since at a charge of +1 the whole cell rearranged. Started from the same rearrangement, the perfect supercell gains nothing that matters in PBEsol, so the rearrangement is the defect's own, and reaches too far for this cell.", "The study goes on without counting those runs of the defect, so none of the numbers below is settled. As the Fermi level rises through the gap, the defect's charge goes from 0 to −1, then −2, then −3. (0/−1) isn't settled: at a charge of 0, a further hole may well be held like the one before it, but this method can't show by how much. (−1/−2) isn't settled: at a charge of −1, a further hole may well be held like the one before it, but this method can't show by how much. (−2/−3) lies 1.65 eV above the valence-band top and 4.95 eV below the conduction-band bottom: its hole traps itself on a single F (one with 1 Bi and 1 K neighbours). That comes from the closed shell's own orbital, counted from the band edge, which avoids the self-interaction that spreads such a carrier. This level moves with that edge, so HSE06's shift is no part of its depth. It isn't known whether the defect can turn positive.", "At a charge of −3, its 7 nearest F (at first 2.19 to 2.61 Å away) move by up to 0.4 Å outwards. At a charge of −2 the defect has the trapped hole. 96% of its orbital is on one F. The F's bond to Bi, of 2.08 Å, lengthens by 0.83 Å, and its bond to K, of 2.54 Å, lengthens by 0.19 Å. The angle between those two bonds closes from 124° to 102°.", "Formation energy, not settled: −3.10 eV with the Fermi level in mid-gap (4.90 eV or less at the valence-band top and −13.01 eV at the conduction-band bottom), under the conditions of growth that favour the defect most, with a chemical potential, counted from the element at 0 K, of −7.20 eV for Bi, in equilibrium with F₂ gas at 1000 K and 1 bar and solid K₂BiF₇ (structure by analogy). Under the conditions that favour it least, it costs 7.20 eV more. Where the energy is below zero, the defect would form until it had moved the Fermi level.", "At a charge of −2 the defect can capture an electron from the conduction-band bottom, which frees 4.95 eV. Its luminescence isn't settled, since its levels aren't, so these numbers are only for information. The atoms then move, by 7.6 amu^½ Å in mass-weighted distance, and give 2.78 eV to phonons, so the emission peaks at 2.17 eV. Of that relaxation, 0.73 eV is the correction for the cell's size, mostly for the ions' polarisation beyond it. The motion and its forces are only those within the cell. By the forces that set off that motion, the phonons' mean energy is 22 meV, and so the Huang–Rhys factor is 124. That makes the band 0.59 eV wide at half its height in the cold, and 0.92 eV at 300 K. The two states' parabolas cross 0.42 eV up, which is the classical barrier to capture without light. Any error in HSE06's gap passes into these energies.", "At a charge of +1 and −1 at least one starting structure didn't settle, or rearranged the whole cell, and is left out. At a charge of −1 or above, the vacancy's holes can bond the anions around it in many ways. So further starting structures brought those anions together, or moved one towards the empty site. The most promising new structures, if any, were also relaxed in r²SCAN, and count where it finds them clearly lower. A still lower one isn't ruled out.", "These further numbers aren't settled. States at a charge of 0 and −1 aren't counted, since this method can't put a further, loosely held hole on the same footing as the trapped first one. A state at a charge of +1 isn't counted, since the whole cell rearranged. If they are counted, then by r²SCAN's own states, at +1, 0, −1, −2 and −3, without the trapped one, the metastable (0/−1) lies 1.18 eV above the valence-band top, (+1/−3) lies 1.43 eV above the valence-band top and the metastable (−1/−2) lies 1.79 eV above the valence-band top."], "on_the_method": {"known_error": "This sort of defect wasn't checked systematically, but donors' levels deeper than 0.1 eV were 0.4 eV from measured ones on average, and anion vacancies' 0.6 eV; formation energies were 0.5 eV off for Schottky and Frenkel pairs, nearly all in halides, and a like calculation of neutral oxygen vacancies was 0.8 eV off."}}, "run_times": {"this_property": ["Our DFT code, HSE06 single point with band energies (18 atoms, 3×3×3 k-mesh, bands at 3 k-points): 64 s on 16 vCPUs (Intel Xeon).", "Our DFT code, r²SCAN single point with band energies (18 atoms, 5×5×5 k-mesh, bands at 4 k-points): 26 s on 4 vCPUs (Intel Xeon).", "Our DFT code, r²SCAN DFPT Γ-point phonons, permittivity and Born charges with their ground state (18 atoms, 32 k-points, further k-points of its own for the field's response): 33 s on 16 vCPUs (AMD EPYC).", "pydefect, finite-size charge corrections, 64 runs: 1 to 4 s each on 4 vCPUs, summing to 2.4 min.", "Its runs, timed or not, include those on the perfect crystal, and any on an element, but not those behind its hull of competing phases."]}}